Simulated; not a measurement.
{"formula": "RbH5", "space_group": "C2/m", "property": "band gap", "method": {"name": "HSE06, without phonons or spin–orbit coupling, but for the values that name the coupling", "program": "dft", "known_error": "In our tests on 150 semiconductors to which it gave 1 to 4 eV, HSE06 missed the measured gap by 0.3 eV on average, and was up to about 1 eV too narrow in ionic ones."}, "notes": ["Coordinates of k are in the reciprocal axes of the conventional cell."], "values": {"band_gap_eV": 3.27, "gap_type": "indirect", "valence_top_at": "Γ", "conduction_bottom_at": "zone-boundary point k = (0.5, 0.5, 0)", "least_direct_gap_eV": 3.62, "least_direct_gap_at": "zone-boundary point k = (0.5, 0.5, 0)", "band_gap_with_spin_orbit_eV": 3.27}, "structure": {"cell": {"a": 7.776, "b": 5.054, "c": 4.887, "beta": 126.65}, "sites": [["Rb", "2a", 0, 0, 0], ["H", "2d", 0, 0.5, 0.5], ["H", "4i", 0.2726, 0, 0.7471], ["H", "4i", 0.3423, 0, 0.684]], "relaxed_in": "r²SCAN", "starting_structure": "a calculated one from the Alexandria database"}, "ground_state": {"method": "r²SCAN", "program": "dft", "energy_above_hull_meV_per_atom": 57, "band_gap_eV": 2.71, "magnetic_order": "none"}, "notes_on_the_results": {"notes": ["Spin–orbit coupling doesn't change the gap in r²SCAN on this structure, and so is taken not to change HSE06's."]}, "run_times": {"this_property": ["HSE06 single point with band energies (6 atoms, 5×5×5 k-mesh, bands at 2 k-points): 8 s on 16 vCPUs (Intel Xeon).", "r²SCAN+SOC single point with band energies (6 atoms, 5×5×5 k-mesh, with a search for the band edges over many further k-points): 5 s on 16 vCPUs (Intel Xeon).", "Together these used 3.5 vCPU-minutes.", "Of these, the runs added for a study of the band edges with spin–orbit coupling (methods run: r²SCAN+SOC) used 80 vCPU-seconds.", "A calculation may also rest on runs that weren't added for it."]}}